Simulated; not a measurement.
{"material": "amorphous SiO₂/largely crystalline HfO₂ with an oxide layer of 75% Gd and 25% Ca", "family": "dipole layers between amorphous silica and largely crystalline hafnia", "design": {"dopant": "Gd", "codopant": "Ca", "share": 25}, "added_cations_1e14_per_cm2": {"Ca": 1.81, "Gd": 5.44}, "method": "Learned potentials made this structure. NEP89 quenched the two films, and PET-MAD relaxed them, and then, with every mass set to 25 u, melted the middle of the stack at 5000 K, held it at 3200 K for 4.5 ps, cooled it to 1400 K in 9 ps and then to 100 K, and relaxed it. r²SCAN in VASP at 420 eV (PAW, Γ point, dipole correction) then relaxed it for up to 12 steps, towards 0.12 eV/Å. Atoms tagged 0 stayed where the potentials put them, and those tagged 2 moved as one body. A threshold shift is the vacuum step of a blank, which is the same stack with a layer of HfO₂, less this stack's. The learned potential is poor for open 4f shells, so it melted Y in place of Gd, and only the DFT relaxation tells the two apart. There Gd is trivalent, with its 4f electrons held in the core, so their levels are left out of the gap. Our DFT code has no PAW file of Eu, Gd or Yb with 4f in the core, so VASP calculated these cells. The undoped ones are our DFT code's.", "check_against_measurements": "This method missed its check: for six elements, differences between mean shifts were 0.32 V off, where 0.25 was allowed and predicting no change gives 0.44. That supports a large change's direction, and not its size. The other quantities are unchecked. No measured shift was compared for Ca. Measured with Gd alone, in other stacks: about −0.35 V from a cap of unknown dose, though +0.11 V without the gate's silicon overlayer (Caraveo-Frescas et al., Applied Physics Letters, 2012).", "limits": "There is no silicon channel, gate metal or fixed charge, and the layer was put at the interface by hand. The potentials have no explicit long-range electrostatics. PET-MAD's energies favour large dipoles more than r²SCAN's do, so it probably exaggerates differences between layers. The slab's free faces can set its gap. The melt's height is fixed by an assumed volume for each oxide, which the added thickness mostly repeats.", "note": "This is one small glass. Its step scatters from glass to glass by 0.6 to 1.2 V, depending on the layer, so only the mean of many is a prediction. A state's shares are of its weight inside VASP's PAW spheres, and another division would give other shares.", "zero_of_the_shifts": "The blank only adds HfO₂ to HfO₂, which should shift nothing, yet its vacuum step lies 0.26 ± 0.05 V from that of the stack with no layer, for an unknown cause. So the zero of these shifts is unsure by about that much, and those from the blank were mostly more negative than the measured ones.", "threshold_shift_of_all_cells_V": {"mean": -0.67, "standard_error": 0.079, "cells": 127, "mean_from_the_stack_with_no_layer": -0.409}, "r2SCAN": {"vacuum_step_hafnia_less_silica_eV": -1.28, "slab_gap_eV": 2.913, "highest_filled_state_shares": {"O": 0.97, "Si": 0.01, "Hf": 0.0, "Gd": 0.0, "Ca": 0.02}, "lowest_empty_state_shares": {"O": 0.23, "Si": 0.01, "Hf": 0.21, "Gd": 0.41, "Ca": 0.13}, "threshold_shift_V": -0.109, "largest_force_left_eV_per_angstrom": 0.124, "dopants": {"Ca": {"effective_coordination_number": 3.71, "oxygen_bond_angstrom": 2.303, "share_of_its_oxygens_on_Si": 0.88, "share_of_its_oxygens_on_Hf": 0.12}, "Gd": {"effective_coordination_number": 5.53, "oxygen_bond_angstrom": 2.294, "share_of_its_oxygens_on_Si": 0.39, "share_of_its_oxygens_on_Hf": 0.68}}, "Si_O_Si_bridges": 41, "oxygens_on_one_Si": 14, "O_O_bonds": 0}, "structure_from_the_learned_potentials": {"cell_angstrom": [10.5, 10.5, 29.0], "elements": "O O O Si O O Si Si O O O O O O Si O O Si Si O O O Si O O Si Si Si Si O O O Si Si O O O O O O O O O Si O Si O O O O O O Si Si Si O Si O Si O Si O O Si O Si Si O O O O O O O Hf O O O Hf O O O Hf O O O O Hf Hf Hf O Hf Hf Hf O Hf Hf O Hf O Hf Hf O O O Hf Hf O O O O O Hf O O O Hf O O O Hf Hf O Hf O Hf Hf O O O O O O O O O Hf O O O O O O O O O Gd Gd Gd O Gd Gd Ca O O Gd O O O Ca O O O", "tags": "0010101110110011100001100000111101010111100011001100110001111111000011002121222112111212221121211121112122122111121222122221211111122211222212121111111111111111111", "positions_angstrom": [[1.993, 1.491, 8.844], [4.124, 2.274, 7.447], [2.326, 9.213, 12.596], [9.264, 4.665, 5.923], [8.822, 9.241, 10.228], [5.684, 2.677, 5.416], [4.942, 9.736, 9.451], [3.538, 3.424, 11.3], [8.078, 1.194, 10.099], [8.797, 4.752, 7.477], [7.188, 8.401, 12.09], [0.661, 5.924, 9.979], [2.145, 7.383, 7.907], [10.11, 0.345, 8.599], [6.462, 4.527, 10.854], [9.365, 6.613, 17.991], [3.352, 3.597, 9.704], [0.971, 0.713, 7.836], [4.201, 2.12, 5.841], [4.209, 0.537, 5.479], [8.827, 8.846, 5.932], [3.721, 1.824, 11.526], [8.631, 10.466, 9.203], [0.707, 1.694, 6.554], [6.186, 9.282, 5.912], [2.077, 8.446, 6.674], [9.853, 7.606, 6.242], [4.667, 9.713, 6.3], [5.103, 1.001, 11.709], [4.573, 8.658, 14.459], [7.533, 3.488, 11.547], [6.575, 4.4, 9.242], [0.854, 7.152, 8.872], [8.709, 2.53, 10.805], [7.365, 2.613, 7.546], [5.045, 4.114, 11.564], [4.688, 10.034, 7.888], [3.539, 9.432, 10.262], [10.258, 4.664, 12.268], [0.914, 8.444, 9.848], [4.764, 10.066, 12.406], [10.065, 7.369, 7.868], [2.804, 2.816, 5.268], [7.881, 3.848, 8.464], [5.553, 0.577, 10.187], [9.374, 10.418, 14.226], [1.689, 9.894, 7.279], [1.978, 3.761, 7.545], [9.945, 2.021, 11.676], [6.64, 6.098, 11.145], [3.549, 8.567, 5.999], [7.71, 10.076, 7.936], [3.69, 8.944, 11.837], [0.296, 6.079, 11.632], [2.926, 2.761, 8.414], [8.186, 3.61, 5.249], [1.425, 3.113, 6.16], [5.891, 8.43, 9.787], [4.573, 7.24, 15.234], [9.429, 9.756, 12.69], [6.069, 7.609, 11.207], [9.376, 1.612, 14.426], [5.961, 1.636, 12.914], [8.772, 8.586, 11.719], [9.304, 6.249, 5.506], [7.235, 2.443, 5.924], [7.643, 9.903, 6.325], [7.726, 0.898, 5.633], [9.039, 3.451, 9.521], [2.521, 3.988, 12.353], [0.268, 4.088, 5.589], [0.856, 7.983, 5.691], [8.355, 4.748, 23.698], [9.487, 8.322, 20.048], [1.811, 2.995, 23.322], [6.941, 1.241, 19.81], [8.353, 1.248, 23.694], [0.34, 9.996, 21.937], [9.726, 8.245, 22.223], [9.465, 1.252, 20.1], [4.238, 6.548, 18.299], [0.338, 2.997, 21.935], [5.356, 8.348, 18.274], [1.678, 8.208, 19.92], [9.485, 4.68, 19.987], [3.062, 10.003, 21.739], [6.786, 2.888, 17.976], [1.812, 9.996, 23.324], [1.812, 6.494, 23.318], [7.062, 6.495, 23.326], [9.381, 2.697, 17.935], [0.281, 1.156, 18.498], [4.478, 8.248, 22.22], [2.846, 9.955, 19.639], [3.106, 8.248, 23.69], [8.02, 9.998, 19.578], [2.774, 6.415, 19.602], [6.981, 8.051, 19.468], [7.058, 2.995, 23.323], [1.474, 2.507, 17.508], [8.091, 3.017, 19.558], [0.18, 2.983, 13.379], [0.663, 1.246, 23.75], [4.094, 2.827, 18.012], [3.106, 4.745, 23.688], [9.726, 1.246, 22.223], [2.402, 2.274, 15.566], [5.915, 8.249, 23.751], [5.588, 2.994, 21.932], [3.395, 0.535, 15.406], [6.002, 1.381, 16.171], [7.893, 10.161, 14.893], [5.459, 1.245, 18.276], [3.064, 6.497, 21.734], [1.37, 9.924, 18.061], [5.59, 6.497, 21.936], [4.473, 1.245, 22.223], [0.665, 4.748, 23.748], [1.475, 6.57, 12.613], [8.314, 9.996, 21.739], [7.061, 9.996, 23.322], [9.724, 4.746, 22.223], [8.356, 8.246, 23.696], [2.88, 2.926, 19.615], [0.665, 8.243, 23.749], [0.283, 8.206, 18.449], [8.269, 6.447, 19.645], [7.002, 4.938, 19.449], [5.63, 7.467, 16.474], [9.314, 10.215, 17.992], [1.691, 1.244, 19.911], [8.312, 6.496, 21.74], [0.34, 6.495, 21.929], [5.914, 4.746, 23.747], [4.23, 1.205, 20.058], [1.724, 4.582, 19.473], [4.477, 4.746, 22.218], [5.912, 1.245, 23.749], [3.059, 2.991, 21.735], [3.104, 1.247, 23.698], [4.184, 4.627, 20.076], [8.31, 2.999, 21.738], [4.222, 8.346, 20.087], [5.592, 9.997, 21.93], [4.157, 9.993, 18.074], [9.539, 7.188, 11.764], [5.315, 4.643, 18.145], [2.495, 5.407, 14.106], [5.612, 0.012, 14.552], [0.116, 9.806, 15.049], [8.089, 1.203, 16.505], [2.251, 9.296, 14.792], [0.975, 10.177, 10.988], [0.93, 3.993, 15.06], [4.883, 5.88, 14.412], [0.251, 4.703, 17.908], [1.424, 6.631, 17.989], [3.716, 3.577, 15.092], [4.562, 7.565, 11.841], [5.525, 3.726, 13.919], [1.574, 1.699, 13.828], [2.92, 7.179, 15.503], [6.702, 10.057, 17.962]]}, "structure_after_r2SCAN": {"cell_angstrom": [10.5, 10.5, 29.0], "elements": "O O O Si O O Si Si O O O O O O Si O O Si Si O O O Si O O Si Si Si Si O O O Si Si O O O O O O O O O Si O Si O O O O O O Si Si Si O Si O Si O Si O O Si O Si Si O O O O O O O Hf O O O Hf O O O Hf O O O O Hf Hf Hf O Hf Hf Hf O Hf Hf O Hf O Hf Hf O O O Hf Hf O O O O O Hf O O O Hf O O O Hf Hf O Hf O Hf Hf O O O O O O O O O Hf O O O O O O O O O Gd Gd Gd O Gd Gd Ca O O Gd O O O Ca O O O", "tags": "0010101110110011100001100000111101010111100011001100110001111111000011002121222112111212221121211121112122122111121222122221211111122211222212121111111111111111111", "positions_angstrom": [[1.993, 1.491, 8.844], [4.124, 2.274, 7.447], [2.422, 9.075, 12.533], [9.264, 4.665, 5.923], [8.785, 9.096, 10.097], [5.684, 2.677, 5.416], [5.014, 9.643, 9.398], [3.606, 3.327, 11.268], [8.152, 1.113, 10.171], [8.797, 4.752, 7.477], [7.304, 8.36, 12.046], [0.736, 5.903, 9.973], [2.145, 7.383, 7.907], [10.11, 0.345, 8.599], [6.515, 4.481, 10.872], [9.725, 6.13, 17.652], [3.407, 3.578, 9.693], [0.971, 0.713, 7.836], [4.201, 2.12, 5.841], [4.209, 0.537, 5.479], [8.827, 8.846, 5.932], [3.843, 1.735, 11.458], [8.651, 10.415, 9.198], [0.707, 1.694, 6.554], [6.186, 9.282, 5.912], [2.077, 8.446, 6.674], [9.853, 7.606, 6.242], [4.667, 9.713, 6.3], [5.208, 0.879, 11.601], [4.791, 8.35, 14.181], [7.598, 3.442, 11.565], [6.575, 4.36, 9.26], [0.854, 7.152, 8.872], [8.78, 2.486, 10.797], [7.365, 2.613, 7.546], [5.09, 4.044, 11.574], [4.688, 10.034, 7.888], [3.596, 9.327, 10.179], [10.357, 4.619, 12.306], [0.892, 8.442, 9.854], [4.83, 9.941, 12.263], [10.065, 7.369, 7.868], [2.804, 2.816, 5.268], [7.881, 3.848, 8.464], [5.646, 0.486, 10.087], [9.678, 10.301, 13.982], [1.689, 9.894, 7.279], [1.978, 3.761, 7.545], [10.093, 2.032, 11.59], [6.762, 6.04, 11.142], [3.549, 8.567, 5.999], [7.71, 10.076, 7.936], [3.758, 8.798, 11.741], [0.41, 6.02, 11.636], [2.926, 2.761, 8.414], [8.186, 3.61, 5.249], [1.425, 3.113, 6.16], [5.983, 8.349, 9.718], [4.89, 6.963, 14.996], [9.702, 9.696, 12.438], [6.182, 7.547, 11.149], [9.597, 1.474, 14.227], [6.157, 1.439, 12.76], [8.906, 8.505, 11.596], [9.304, 6.249, 5.506], [7.235, 2.443, 5.924], [7.643, 9.903, 6.325], [7.726, 0.898, 5.633], [9.042, 3.412, 9.503], [2.464, 3.782, 12.262], [0.268, 4.088, 5.589], [0.856, 7.983, 5.691], [8.702, 4.208, 23.344], [9.85, 7.776, 19.732], [2.158, 2.455, 22.968], [7.327, 0.737, 19.49], [8.7, 0.708, 23.34], [0.686, 9.456, 21.583], [10.072, 7.705, 21.869], [9.842, 0.704, 19.772], [4.618, 6.071, 17.946], [0.684, 2.457, 21.581], [5.733, 7.87, 17.996], [2.034, 7.698, 19.583], [9.822, 4.174, 19.686], [3.409, 9.463, 21.385], [7.154, 2.367, 17.682], [2.158, 9.456, 22.97], [2.158, 5.954, 22.964], [7.409, 5.956, 22.972], [9.75, 2.183, 17.666], [0.633, 0.616, 18.17], [4.824, 7.708, 21.866], [3.192, 9.428, 19.3], [3.452, 7.708, 23.336], [8.383, 9.474, 19.271], [3.134, 5.909, 19.236], [7.358, 7.53, 19.153], [7.405, 2.455, 22.969], [1.822, 2.001, 17.232], [8.457, 2.536, 19.249], [0.44, 2.901, 13.254], [1.01, 0.707, 23.396], [4.42, 2.276, 17.712], [3.453, 4.205, 23.334], [10.072, 0.706, 21.869], [2.744, 1.949, 15.345], [6.261, 7.71, 23.397], [5.934, 2.455, 21.578], [3.692, 0.256, 15.17], [6.271, 0.922, 15.958], [8.222, 9.877, 14.595], [5.793, 0.723, 18.008], [3.411, 5.958, 21.38], [1.74, 9.389, 17.686], [5.937, 5.958, 21.582], [4.82, 0.705, 21.869], [1.011, 4.209, 23.394], [1.629, 6.458, 12.608], [8.66, 9.456, 21.385], [7.408, 9.456, 22.968], [10.07, 4.206, 21.869], [8.703, 7.706, 23.342], [3.199, 2.413, 19.286], [1.012, 7.703, 23.395], [0.626, 7.694, 18.135], [8.641, 5.923, 19.308], [7.37, 4.44, 19.053], [6.024, 7.198, 16.144], [9.685, 9.654, 17.716], [2.046, 0.7, 19.56], [8.659, 5.956, 21.386], [0.687, 5.955, 21.575], [6.26, 4.206, 23.393], [4.571, 0.675, 19.744], [2.102, 4.079, 19.062], [4.823, 4.206, 21.864], [6.258, 0.705, 23.395], [3.406, 2.452, 21.381], [3.451, 0.708, 23.344], [4.53, 4.104, 19.725], [8.656, 2.46, 21.384], [4.567, 7.822, 19.756], [5.939, 9.457, 21.576], [4.511, 9.485, 17.761], [9.631, 7.097, 11.755], [5.635, 4.11, 17.759], [2.735, 5.209, 14.038], [5.984, -0.37, 14.267], [0.39, 9.735, 14.873], [8.398, 0.783, 16.322], [2.5, 8.997, 14.754], [1.18, 10.217, 10.957], [1.15, 3.808, 15.056], [5.145, 5.605, 14.165], [0.618, 4.203, 17.412], [1.792, 6.152, 17.649], [4.019, 3.334, 14.952], [4.649, 7.435, 11.705], [5.89, 3.467, 13.808], [1.794, 1.553, 13.649], [3.276, 6.91, 15.425], [7.052, 9.562, 17.692]]}, "run_times": ["melt and quench of 2 cells with the learned potential PET-MAD, 64 runs (163 atoms): 2,271 to 5,568 s each on 4 vCPUs (AMD EPYC, Intel Xeon).", "r²SCAN relaxation in VASP, 127 runs (163 atoms): 936 to 10,244 s each on 16 vCPUs (AMD EPYC, Intel Xeon).", "HSE06 single point in VASP, 4 runs (163 atoms): 1,462 to 2,427 s each on 16 vCPUs (AMD EPYC, Intel Xeon)."]}